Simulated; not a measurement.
{"formula": "Ac6BiO12", "space_group": "R-3", "property": "magnetic ground state among collinear orders", "method": {"name": "r²SCAN", "program": "dft", "known_error": "On oxides and halides that come out as metals without a U in our tests, it told rightly whether a magnet has a net moment or is an antiferromagnet in 25 of 44, and gave moments to 32 of 38 that have no magnetic order."}, "notes": ["The moments are spins alone, and a site's is that within a sphere whose radius is about 0.4 of its atom's shortest bond.", "A label such as O1 counts that element's sites, in the structure's order.", "The values with spin–orbit coupling rest on a further run, with no atom moved and the spins started along c. All the others leave it out.", "r²SCAN can give a metal moments that are too large, or that the real one lacks, and can choose the wrong order."], "caution": "Some of these results are doubtful; see the notes after them.", "structure": {"cell": {"a": 10.779, "c": 10.305}, "sites": [["Bi", "3a", 0, 0, 0], ["Ac", "18f", 0.0508, 0.2575, 0.6537], ["O", "18f", 0.0391, 0.2279, 0.4047], ["O", "18f", 0.043, 0.1887, 0.8931]], "relaxed_in": "r²SCAN", "starting_structure": "a calculated one from the Alexandria database"}, "values": {"magnetic_order": "ferromagnetic", "kind_of_order_is_decided_in_this_method": true, "net_moment_μB_per_formula_unit": 1.0, "magnetisation_T": 0.034, "site_moments_μB": {"O1": 0.15}, "spin_polarisation_at_fermi_level_percent": -99, "whole_band_gap_of_the_insulating_spin_eV": 2.33, "with_spin_orbit": {"sizes_of_spin_moments_μB": {"O": {"from": 0.01, "to": 0.13}}, "net_spin_moment_μB_per_formula_unit": 0.86}, "without_it_on_the_same_k_points": {"sizes_of_spin_moments_μB": {"O": {"from": 0.01, "to": 0.15}}, "net_spin_moment_μB_per_formula_unit": 1.0}, "list_of_orders": [{"order": "parallel spins", "energy_meV_per_magnetic_atom": 0}, {"order": "no moments", "energy_meV_per_magnetic_atom": 10.7}]}, "ground_state": {"method": "r²SCAN", "program": "dft", "energy_above_hull_meV_per_atom": 41}, "notes_on_the_results": {"notes": ["By their coarse meshes of k-points, the list's energies can be several meV off.", "The polarisation is averaged over about 0.1 eV, and is negative since it favours the minority spin.", "This is the lowest state found from eight collinear starts. The list's distances and energies, per magnetic atom, are from rougher runs with fewer k-points, on the structure relaxed from parallel spins. With the two compared states relaxed and with the full k-points, the best other state lies 10.3 meV per magnetic atom higher. The atoms that count as magnetic here are half of the O.", "The ground state's Fermi level lies less than 0.1 eV below a gap of about 2.1 eV, with 1 hole between them for every 19 atoms. It is a half-metal, with its gap in the majority spin. The crystal's carriers and moments are those of holes in its anions' p bands. A functional without exact exchange spreads such holes too far, and so can a hybrid on the same symmetric structure. A real crystal would probably trap them, on single anions or in bonds between two, and not be a magnetic metal."]}}